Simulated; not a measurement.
{"formula": "K3Cu2Br2Cl5", "space_group": "I4/mmm", "property": "electric field gradients and quadrupole couplings", "method": {"name": "r²SCAN+U+rVV10 (U = 3 eV on Cu)", "program": "dft", "known_error": "In our tests on 74 crystals, none a known magnet or with a U, 83 quadrupole couplings lay typically 10% from the measured ones, but small ones can be far off, and in four salts with nearly degenerate d orbitals Fe's Mössbauer splittings were mostly 1.6 to 3 times too large."}, "notes": ["The gradients are for atoms at rest. Vzz is the tensor's principal value of largest size. A coupling is the size of eQVzz/h, for the isotope's tabulated quadrupole moment Q (Stone, IAEA, INDC(NDS)-0833, 2021). A site's number counts its element's sites in the structure's order.", "The gradients are those of the magnetic state, whose order, uneven filling of the orbitals or slight distortion can give a site a gradient or an asymmetry that the structure's symmetry forbids. Where it makes a site's atoms differ, the largest is given. An NQR line leaves out the hyperfine field of that order, which would split it.", "The remaining notes are on the crystal's structure and ground state.", "r²SCAN+U+rVV10 can choose the wrong magnetic order, or give one to a crystal that really has none."], "caution": "Some of these results are doubtful; see the notes after them.", "values": {"sites": {"K1": {"Vzz_1e21_V_per_m2": 0.04}, "K2": {"Vzz_1e21_V_per_m2": -0.02}, "Cu": {"Vzz_1e21_V_per_m2": 6.75, "asymmetry": 0.0, "Vzz_axis": "along c (along its bonds to Br and Cl)", "isotope": "63Cu", "quadrupole_coupling_size_MHz": 35.9, "highest_NQR_line_MHz": 18.0}, "Br": {"Vzz_1e21_V_per_m2": 26.9, "asymmetry": 0.0, "isotope": "79Br", "quadrupole_coupling_size_MHz": 201, "highest_NQR_line_MHz": 100}, "Cl1": {"Vzz_1e21_V_per_m2": 23.4, "asymmetry": 0.0, "isotope": "35Cl", "quadrupole_coupling_size_MHz": 46.3, "highest_NQR_line_MHz": 23.2}, "Cl2": {"Vzz_1e21_V_per_m2": 17.8, "asymmetry": 0.07, "isotope": "35Cl", "quadrupole_coupling_size_MHz": 35.1, "highest_NQR_line_MHz": 17.6}}}, "structure": {"cell": {"a": 4.86, "c": 25.029}, "sites": [["K", "2a", 0, 0, 0], ["K", "4e", 0, 0, 0.1744], ["Cu", "4e", 0, 0, 0.4053], ["Br", "4e", 0, 0, 0.3058], ["Cl", "2b", 0, 0, 0.5], ["Cl", "8g", 0, 0.5, 0.0915]], "relaxed_in": "r²SCAN+U+rVV10 (U = 3 eV on Cu)", "starting_structure": "a calculated one from the Alexandria database"}, "ground_state": {"method": "r²SCAN+U+rVV10", "program": "dft", "energy_above_hull_meV_per_atom": 30, "magnetic_order": "antiferromagnetic"}, "notes_on_the_results": {"notes": ["At Cu, a coarser mesh of k-points changes the gradient by 14%.", "By Löwdin's projections, Cu's d orbitals hold 9.54 electrons, and dxy + dx²−y² − (dxz + dyz)/2 − dz² is +0.20, with z along the axis of Vzz. These counts move charge from anions to cations, so they compare only between sites with like neighbours, and to about 0.03 electron. A positive imbalance makes Vzz more positive, but uneven p orbitals, which aren't counted, often outweigh it.", "At K1, K2, Br, Cl1 and Cl2, a coarser mesh of k-points may change the gradient by up to a quarter, or by 0.04 × 10²¹ V/m² where it is small.", "At K1 the asymmetry comes out as 0.00, and 39K's coupling and highest NQR line as 0.051 and 0.026 MHz. Only Vzz is given as a value, and it shows only that the gradient is near zero, since in a metal so small a one may be mostly the k-mesh's noise.", "At K2 the asymmetry comes out as 0.00, and 39K's coupling and highest NQR line as 0.034 and 0.017 MHz. Only Vzz is given as a value, and it shows only that the gradient is near zero, since in a metal so small a one may be mostly the k-mesh's noise.", "The remaining notes are on the crystal's structure and ground state.", "The electrons with a U may settle in several states, and this is the lowest that a search found in this cell.", "The crystal comes out as a metal with its U, which suits insulators: a U favours moments, and an order of charges or orbitals that would open a gap can be missed."]}, "run_times": {"this_property": ["r²SCAN+U+rVV10 single point with electric field gradients, 2 runs (12 atoms, spin-polarised): 61 s (675 k-points) and 71 s (288 k-points) on 16 vCPUs (Intel Xeon).", "r²SCAN+U+rVV10 single point (12 atoms, 288 k-points, spin-polarised): 96 s on 16 vCPUs (Intel Xeon).", "Together these used 61 vCPU-minutes."]}}